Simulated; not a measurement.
{"formula": "LiSrAlF6", "space_group": "P-31c", "property": "relaxed structure and ground state", "method": {"name": "rVV10", "program": "VASP 6.6.1", "in_general": "The crystal is relaxed with density functional theory in VASP, a plane-wave PAW code, using rVV10, a nonlocal van der Waals functional, with spin. DFT starts from a learned potential's guess (PET-MAD or PET-OMat) where that lies near the starting structure, and from the starting structure too where the guess goes far. A few collinear magnetic orders are tried wherever a moment survives, and the relaxation keeps the starting symmetry unless such an order lowers it. All this is at 0 K, for perfectly ordered crystals, without zero-point energy, spin–orbit coupling or a Hubbard U. VASP gives the energies, forces and stresses, and our own optimiser moves the atoms and the cell, with the stress corrected for the finite cutoff."}, "values": {"volume_Å3_per_atom": 12.94, "density_g_per_cm3": 3.36, "formation_energy_eV_per_atom": -3.735, "band_gap_eV": 7.06, "least_direct_gap_eV": 7.09, "magnetic_order": "none"}, "structure": {"cell": {"a": 5.108, "c": 10.309}, "sites": [["Li", "2c", "1/3", "2/3", 0.25], ["Sr", "2b", 0, 0, 0], ["Al", "2d", "2/3", "1/3", 0.25], ["F", "12i", 0.027, 0.3857, 0.6479]], "relaxed_in": "rVV10", "starting_structure": "a calculated one from the Materials Project", "before_relaxation": {"space_group": "P-31c", "cell": {"a": 5.04, "c": 10.247}, "sites": [["Li", "2c", "1/3", "2/3", 0.25], ["Sr", "2b", 0, 0, 0], ["Al", "2d", "2/3", "1/3", 0.25], ["F", "12i", 0.0279, 0.3861, 0.649]]}}, "notes_on_the_results": {"notes": ["Relaxed LiSrAlF₆: space group P-31c, 18 atoms in the primitive cell, 12.94 Å³ per atom, 3.36 g/cm³", "Neighbours: Li has 6 F at 2.02 Å [LiF₆ octahedron, angles 76 to 95°]. Sr has 6 F at 2.44 Å [SrF₆ octahedron, angles 85 to 95°]. Al has 6 F at 1.84 Å [AlF₆ octahedron, angles 85 to 95°]. F has 1 Al at 1.84 Å, 1 Li at 2.02 Å and 1 Sr at 2.44 Å. The shortest Li–Al distance is 2.95 Å, Li–Sr 3.92 Å and Sr–Al 3.92 Å.", "Formation energy: −3.735 eV per atom, from bcc Li (space group Im-3m), fcc Sr (space group Fm-3m), fcc Al (space group Fm-3m) and F₂ molecules.", "Magnetism: no moments survive from a start with parallel spins.", "Band gap (rVV10): 7.06 eV, indirect, from a point near k = (0.23, 0.19, 0.35) to Γ. The least direct gap is 7.09 eV, at Γ. Here k is in the reciprocal axes of the conventional cell."]}, "run_times": {"this_calculation": ["VASP, rVV10 single point, 2 runs (18 atoms): 62 s (32 k-points, spin-polarised, light settings) and 75 s (108 k-points) on 32 vCPUs (AMD EPYC).", "The learned potential PET-OMat, finite-difference Hessian to precondition DFT's relaxation (18 atoms): 8 s on 4 vCPUs (Intel Xeon).", "VASP, rVV10 relaxation (18 atoms, 32 k-points, 3 steps): 91 s on 32 vCPUs (AMD EPYC).", "VASP, rVV10 single point with band energies (18 atoms, 48 k-points, bands at 81 k-points): 82 s on 32 vCPUs (AMD EPYC).", "Together these used 2.8 vCPU-hours."]}}